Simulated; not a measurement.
{"formula": "SrLa3Pd8", "space_group": "P3m1", "property": "orbital make-up of the electronic states", "method": {"name": "r²SCAN, with Löwdin's projections of the states", "program": "our DFT code", "known_error": "In our tests on 61 crystals, our DFT code and VASP agreed within 0.05 eV on a centre and 1 point on a share nine times in ten, but another choice of orbitals often changes a share by 10 to 60% of itself, and typically moves a centre by 0.1 eV, or by 0.3 for an early metal's d and 0.7 for a metal's p."}, "notes": ["Our DFT code projects the states on free atoms' orbitals, made orthogonal by Löwdin's method, and our own script averages over energy, so counts and shares are approximate.", "A shell's centre is the mean energy of the middle 80% of its filled states, over all its element's atoms, and its marks are the means around their 10% and 90% points. Its count includes its share of the bonds, so a formally empty shell has one too.", "Energies are from the Fermi level, and states are counted down to −12 eV, or −17 for La 5d. A shell may have gaps between its marks, so its centre is a mean and needn't be a level. Weight in a distant band can pull a mark far out, and the centre too.", "Densities of states are of both spins, and are converged to about 5%, except beside narrow peaks and in dips. Those at the Fermi level are averaged over about 0.1 eV, so beside a steep edge they take in its tail.", "The rest of the states lies in shells that aren't named, such as most elements' outer s, or in no orbital, as between the atoms. Most metals' empty p shells aren't projected on, so their neighbours' counts and shares take in part of that weight.", "The empty d shell of Sr is projected on for the shares, and not for the counts.", "The d shells of Sr and La are wide enough to take in part of the neighbours' states, so their weight in the filled states and at the Fermi level can be too high.", "The f shell of La is empty in the free atom, so its count is mixed in from other states, and its weight in the filled states and at the Fermi level depends much on the projection."], "structure": {"cell": {"a": 5.53, "c": 9.122}, "sites": [["Sr", "1a", 0, 0, 0], ["La", "1a", 0, 0, 0.367], ["La", "1b", "1/3", "2/3", 0.5024], ["La", "1b", "1/3", "2/3", 0.8768], ["Pd", "1c", "2/3", "1/3", 0.4379], ["Pd", "1c", "2/3", "1/3", 0.9374], ["Pd", "3d", 0.4996, 0.5004, 0.1898], ["Pd", "3d", 0.8338, 0.1662, 0.6853]], "relaxed_in": "r²SCAN", "starting_structure": "a calculated one from the Alexandria database"}, "values": {"filled_shells": {"La 5d": {"electrons_per_atom": 2.1, "centre_eV": -2.68, "lower_mark_eV": -4.5, "upper_mark_eV": -0.3}, "La 4f": {"electrons_per_atom": 0.2, "centre_eV": -2.38, "lower_mark_eV": -4.1, "upper_mark_eV": -0.5}, "Pd 4d": {"electrons_per_atom": 9.3, "centre_eV": -2.99, "lower_mark_eV": -4.4, "upper_mark_eV": -1.4}}, "states_at_the_fermi_level_per_eV_per_atom": 0.65, "mean_states_per_eV_per_atom_in_ranges_from_the_fermi_level": {"−1.5 to 0 eV": 0.64, "−0.3 to 0 eV": 0.67, "0 to 0.3 eV": 0.49, "0 to 1.5 eV": 0.8}, "shares_at_the_fermi_level_percent": {"La 5d": 36, "Pd 4d": 28, "Sr 4d": 6, "La 4f": 3, "the rest": 27}, "states_at_the_fermi_level_per_eV_per_atom_of_its_element": {"Sr 4d": 0.43, "La 5d": 0.94, "La 4f": 0.072, "Pd 4d": 0.28}}, "ground_state": {"method": "r²SCAN", "program": "our DFT code", "energy_above_hull_meV_per_atom": 70, "magnetic_order": "none"}, "notes_on_the_results": {"notes": ["Within 1.5 eV of the Fermi level the density of states, per eV and atom and averaged over about 0.1 eV, is highest (1.30) at −1.05 eV. Within 1.5 eV of the Fermi level it is lowest (0.15) at −0.60 eV."]}, "run_times": {"this_property": ["Our DFT code, r²SCAN single point with density of states, 2 runs (12 atoms, 256 k-points, 1,568-point k-mesh for the density of states): 32 s to 1.8 min each on 16 vCPUs.", "Of these, the runs added for the analysis of the shells (methods run: r²SCAN) used 29 vCPU-minutes.", "Of these, the runs added for the analysis of the Fermi level (methods run: r²SCAN) used 8.5 vCPU-minutes.", "A calculation may also rest on runs that weren't added for it."]}}